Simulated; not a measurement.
{"formula": "CaSnO3", "space_group": "R-3", "property": "doping limits", "method": {"name": "r²SCAN supercells of the charged native defects, at one k-point, corrected for their size, and set against HSE06's band edges", "program": "VASP 6.6.1, with our DFT code for the band edges and the permittivity, and pydefect 0.10.1 for the correction", "known_error": "Where two crystals' limits differed by 0.75 eV or more, the one with the lower value had reached the higher measured carrier density in 26 of 26 p-type pairs, mostly against three oxides, and 36 of 47 n-type ones, and in wide gaps the limits can be too hopeful by 0.7 eV or more."}, "notes": ["The limits are from vacancies of Ca, Sn and O; interstitial Ca, Sn and O; the antisites O on Ca, O on Sn, Ca on O, Sn on O, Sn on Ca and Ca on Sn. Net charges are in brackets, with any spin. With its electrons paired, each is taken at its usual charges, or, if it has none, at growing charges of both signs, up to one that is too great for it, and beyond 4 only as far as its ions' full charges lead. Unpaired electrons are tried where one of those states has a level for them. A listed state needn't be the defect's stable one anywhere in the gap, and at a high charge may include carriers that the host traps beside it. The supercell has 60 atoms, and its images lie 9.8 Å apart. There, at one mean-value k-point, away from Γ, VASP relaxed 80 defect structures with PBEsol, and then, with r²SCAN, each defect's best at each charge that it held. A relaxation stops, often at its first step in the second functional, once it is predicted to gain under 4 meV more in the first or 8 meV in the second, and that gain is counted. One that runs out of steps may have up to 50 meV left. The size correction (after Kumagai and Oba) uses a static permittivity of 10.1.", "A limit is the Fermi level at which the first of these native defects costs nothing, and says nothing of whether a dopant dissolves or is shallow.", "The remaining notes are on the crystal's structure and ground state.", "A real form can lie above another if it is made at high pressure or temperature. DFT can also misrank two forms, as r²SCAN puts rutile above anatase, and hcp Co above bcc.", "The gap in r²SCAN is typically 20 to 30% too narrow, by our tests."], "caution": "Some of these results are doubtful; see the notes after them.", "structure": {"cell": {"a": 5.502, "c": 15.3}, "sites": [["Ca", "6c", 0, 0, 0.1376], ["Sn", "6c", 0, 0, 0.3456], ["O", "18f", 0.0195, 0.3885, 0.924]], "relaxed_in": "r²SCAN", "starting_structure": "a measured one from the Crystallography Open Database"}, "values": {"host_band_gap_eV": 4.79, "p_type_limit_above_valence_band_eV": 1.74, "n_type_limit_below_conduction_band_eV": 0.14, "growth_for_these_limits": "the best for each doping"}, "ground_state": {"method": "r²SCAN", "program": "our DFT code", "energy_above_hull_meV_per_atom": 13, "magnetic_order": "none"}, "notes_on_the_results": {"notes": ["Aligned by the mean electrostatic potential, HSE06's valence-band top lies 0.77 eV below r²SCAN's, and its conduction-band bottom 0.23 eV above r²SCAN's, whose gap is 3.80 eV with the supercell's settings. These values leave out spin–orbit coupling, which hardly changes the ground state's gap. The chemical potentials are bounded by the crystal's competing phases, calculated in our DFT code with r²SCAN at 0 K, and by O₂ at 1000 K and 1 bar, with free energies from CODATA and the NIST-JANAF tables. Any lower form of its own formula is ignored.", "p-type limit: 1.74 eV, counted from the valence-band top into the gap. With the Fermi level there, Sn on Ca (2+) costs nothing. This is in the growth that favours p-type doping most, with chemical potentials, counted from the elements at 0 K, of −5.59 eV for Ca, −3.54 eV for Sn and −1.10 eV for O, in equilibrium with O₂ gas at 1000 K and 1 bar and solid Ca₂SnO₄ from the Materials Project.", "In that growth, with the Fermi level at the valence-band top, the formation energies, in the order in which the donors would pin it, are −3.49 eV for Sn on Ca (2+), −3.82 eV for interstitial Sn (4+), −1.90 eV for interstitial Ca (2+), −1.85 eV for the O vacancy (2+), −1.72 eV for Ca on O (4+), −2.35 eV for Sn on O (6+), −1.65 eV for Sn on O (5+, spin 1/2), −0.69 eV for interstitial Sn (3+, spin 1/2), −0.92 eV for Sn on O (4+), 0.03 eV for Ca on O (3+, spin 1/2), 0.07 eV for Sn on Ca (+, spin 1/2), 2.02 eV for Sn on O (3+, spin 1/2), 0.76 eV for the O vacancy (+, spin 1/2), 1.89 eV for interstitial Sn (2+), 2.09 eV for Ca on O (2+), 3.92 eV for O on Ca (2+), 4.80 eV for Sn on O (2+), 6.23 eV for O on Sn (2+, spin 2), 4.42 eV for O on Ca (+, spin 1/2), 6.13 eV for Ca on O (+, spin 1/2), 7.03 eV for O on Sn (+, spin 1/2) and 8.42 eV for Sn on O (+, spin 1/2). Sn on Ca (2+) has 6 O at 2.08 to 2.22 Å, where Ca had 6 O at 2.29 to 2.46 Å.", "n-type limit: 0.14 eV, counted from the conduction-band bottom into the gap. With the Fermi level there, the Ca vacancy (2−) costs nothing. This is in the growth that favours n-type doping most, with chemical potentials, counted from the elements at 0 K, of −3.82 eV for Ca, 0.00 eV for Sn and −2.87 eV for O, in equilibrium with elemental Sn and solid Ca₂SnO₄ from the Materials Project.", "In that growth, with the Fermi level at the conduction-band bottom, the formation energies, in the order in which the acceptors would pin it, are −0.27 eV for the Ca vacancy (2−), −0.23 eV for Ca on Sn (2−), 2.18 eV for O on Ca (4−), 1.28 eV for interstitial O (2−), 2.74 eV for the Sn vacancy (4−), 2.99 eV for O on Ca (3−, spin 1/2), 6.03 eV for O on Sn (6−), 6.50 eV for O on Sn (5−, spin 1/2), 4.35 eV for the Sn vacancy (3−, spin 1/2), 6.36 eV for O on Sn (4−), 3.92 eV for O on Ca (2−), 7.17 eV for O on Sn (3−, spin 1/2), 2.74 eV for interstitial O (−, spin 1/2), 2.83 eV for Ca on Sn (−, spin 1/2), 6.49 eV for Sn on O (2−), 3.82 eV for the Ca vacancy (−, spin 1/2), 8.89 eV for O on Sn (2−), 6.35 eV for Sn on O (−, spin 1/2), 6.58 eV for O on Ca (−, spin 1/2) and 10.84 eV for O on Sn (−, spin 1/2). Where a defect costs more at a greater charge, by these energies it never takes that charge with the Fermi level in the gap. For a lower form of O on Ca (4−), Ca on O (2−), Ca on O (4−) and Sn on O (4−) there is only a rough estimate from PBEsol, by which each would pin the Fermi level later. Around the Ca vacancy (2−), its 6 nearest O (at first 2.29 to 2.46 Å away) move about 0.15 Å outwards.", "HSE06 often falls short in a gap this wide. DD-RSH-CAM, a hybrid whose exact exchange follows the crystal's screening in r²SCAN, puts the band edges 6.3 eV apart, by our DFT code and without spin–orbit coupling. In oxides that is often 0.5 eV or more too wide. With its edges in place of HSE06's, the same defects would give a p-type limit of 2.87 eV and an n-type limit of 0.53 eV. In our tests on four oxides and nitrides, published n-type limits lay within about 0.2 eV of DD-RSH-CAM's, and three p-type ones between the two hybrids'.", "O on Ca (4+), O on Ca (3+), O on Sn (4+) and O on Sn (3+) are left out, since each doesn't hold that charge here, and takes electrons from the valence band or from distant atoms. Whether a defect holds a charge was tested only in PBEsol or r²SCAN, so a state that is left out might be held with the Fermi level between r²SCAN's band edge and HSE06's. A hole or an electron in a wide orbital that is made of a band's own states is taken to move with that band's edge from r²SCAN to HSE06. The formation energies above include that change, which is 0.77 eV for the Ca vacancy (−, spin 1/2).", "The remaining notes are on the crystal's structure and ground state.", "The crystal lies 13 meV per atom above another structure of this formula, a measured one (COD 9015404) in space group Pnma."]}, "run_times": {"this_property": ["Our DFT code, HSE06 single point with band energies (10 atoms, 50 k-points, bands at 2 k-points): 24 s on 16 vCPUs (AMD EPYC).", "Our DFT code, r²SCAN single point with band energies (10 atoms, 196 k-points, bands at 4 k-points): 8 s on 4 vCPUs (AMD EPYC).", "Our DFT code, r²SCAN DFPT Γ-point phonons, permittivity and Born charges with their ground state (10 atoms, 4×4×4 k-mesh, further k-points of its own for the field's response): 13 s on 16 vCPUs (AMD EPYC).", "pydefect, finite-size charge corrections, 126 runs: 1 to 3 s each on 4 vCPUs (AMD EPYC), summing to 3.9 min.", "Our DFT code, r²SCAN DFPT permittivity and Born charges with their ground state (10 atoms, 4×4×4 k-mesh, further k-points of its own for the field's response): 8 s on 16 vCPUs (AMD EPYC).", "Our DFT code, RPA@r²SCAN dielectric matrix at one q-point with its ground state (10 atoms, 4 k-points, 1,200 empty bands, 150 eV screening cutoff): 9 s on 16 vCPUs (AMD EPYC).", "Our DFT code, DD-RSH-CAM single point (10 atoms, 50 k-points): 20 s on 16 vCPUs (AMD EPYC).", "Our DFT code, DD-RSH-CAM's screened stand-in single point with band energies (10 atoms, 50 k-points, bands at 2 k-points): 29 s on 16 vCPUs (AMD EPYC).", "Its runs, timed or not, include those on the perfect crystal, and any on an element, but not those behind its hull of competing phases."]}}